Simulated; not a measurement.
{"formula": "BaSrPd2P2", "space_group": "P-3m1", "property": "plasma frequency and Fermi velocity", "method": {"name": "r²SCAN", "program": "The DFT code and BoltzTraP2 26.3.1", "known_error": "In our tests on 28 metals, its plasma frequencies missed the measured ones by 13% in the median and were mostly too high, most of all in the magnets Fe and FeSn, at 1.7 and 2.6 times the measured."}, "notes": ["BoltzTraP2 interpolated the bands from 449 irreducible k-points. The sums over the Fermi surface are at 300 K, without spin–orbit coupling. The plasma frequency is Drude's, unscreened. All electrons are taken to have one mean free path λ, which isn't calculated. Correlations that make electrons heavier are left out."], "values": {"plasma_frequency_eV": 4.58, "rms_fermi_velocity_1e5_m_per_s": 6.12, "resistivity_times_mean_free_path_1e-16_ohm_m2": 18.1, "lowest_plasma_frequency_eV": 0.81, "highest_plasma_frequency_eV": 5.58, "resistivity_times_mean_free_path_along_best_axis_1e-16_ohm_m2": 12.4, "resistivity_times_mean_free_path_along_worst_axis_1e-16_ohm_m2": 218}, "structure": {"cell": {"a": 4.173, "c": 9.236}, "sites": [["Ba", "1a", 0, 0, 0], ["Sr", "1b", 0, 0, 0.5], ["Pd", "2d", "1/3", "2/3", 0.2605], ["P", "2d", "1/3", "2/3", 0.7396]], "relaxed_in": "r²SCAN", "starting_structure": "a calculated one from the Alexandria database"}, "ground_state": {"method": "r²SCAN", "program": "dft", "energy_above_hull_meV_per_atom": 18, "magnetic_order": "none"}, "notes_on_the_results": {"notes": ["The plasma frequency is 5.58 eV in the ab plane and 0.81 along c, with a root mean square of 4.58. On their own k-mesh, these sums have 0.50 states per eV and atom at the Fermi level.", "The resistivity times λ is 12.4 × 10⁻¹⁶ Ω m² in the ab plane and 218 along c, with a harmonic mean of 18.1."]}, "run_times": {"this_property": ["r²SCAN single point with band energies, 2 runs (6 atoms, 450 k-points): 13 s (bands at 68 k-points) and 20 s (bands at 168 k-points) on 4 vCPUs (AMD EPYC).", "r²SCAN single point with band energies, 3 runs (6 atoms, 450 k-points): from 9 s (bands at 320 k-points) to 12 s (bands at 449 k-points) on 16 vCPUs (AMD EPYC), summing to 30 s.", "BoltzTraP2, band interpolation and Boltzmann transport, 3 runs (6 atoms, 4 bands): from 7 s (168 irreducible k-points) to 8 s (68 irreducible k-points) on 4 vCPUs (Intel Xeon), summing to 22 s.", "Together these used 12 vCPU-minutes."]}}